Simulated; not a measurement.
{"formula": "K3SbSe4", "space_group": "R3c", "property": "Seebeck coefficient against doping and temperature", "of": {"carriers": "holes"}, "method": {"name": "Boltzmann equation at a constant relaxation time, on HSE06's bands with spin–orbit coupling, as our own script fitted them to its levels and r²SCAN's", "program": "The DFT code and BoltzTraP2 26.3.1", "known_error": "In our only tests with gaps over 1 eV in r²SCAN, on three oxides and TiCoSb, whose gaps reach 2.2 eV, it fell short of all 14 measured coefficients, typically by a third."}, "notes": ["BoltzTraP2 interpolated the bands from 34 k-points that symmetry leaves distinct, and misses further points near the edges by about 2 meV.", "Each mass is that of one parabolic band with as many holes and the same conductivity or Seebeck coefficient.", "The values without an axis are for grains of all orientations side by side.", "While one sign of carrier conducts, the coefficient depends on how the relaxation time changes with energy, and not on its length. The second set of values has scattering in proportion to the density of states, which in doped crystals missed measurements by more, nearly always falling short, and sometimes had the wrong sign.", "The highest power factor is sought among the dopings of 10¹⁷ to 10²¹ per cm³ that give the coefficient the carriers' own sign, and leave the Fermi level within 0.5 eV of the gap.", "Doping only moves the Fermi level in the static crystal's bands, which is crude at 10²¹ per cm³. Phonon drag and polarons are left out, and whether the crystal can be so doped or so heated isn't calculated.", "The remaining notes are on the crystal's structure and ground state.", "The gap in r²SCAN+rVV10 is typically 20 to 30% too narrow, by our tests."], "structure": {"cell": {"a": 11.426, "c": 13.335}, "sites": [["K", "18b", 0.0058, 0.4723, 0], ["Sb", "6a", 0, 0, 0.0069], ["Se", "6a", 0, 0, 0.3202], ["Se", "18b", 0.0951, 0.5296, 0.735]], "relaxed_in": "r²SCAN+rVV10", "starting_structure": "a measured one from the Crystallography Open Database"}, "values": {"net_doping_per_cm3": [1e+18, 1e+19, 1e+20, 1e+21], "seebeck_coefficient_microvolt_per_K": {"300 K": [564, 368, 192, 72], "600 K": [682, 484, 291, 124], "900 K": [741, 543, 347, 162]}, "seebeck_coefficient_with_scattering_by_density_of_states_microvolt_per_K": {"300 K": [473, 278, 111, 15], "600 K": [588, 390, 201, 46], "900 K": [656, 458, 263, 85]}, "seebeck_coefficient_by_axis_microvolt_per_K": {"a": {"300 K": [564, 369, 193, 74], "600 K": [685, 487, 294, 127], "900 K": [745, 547, 350, 166]}, "c": {"300 K": [563, 367, 190, 69], "600 K": [677, 479, 286, 117], "900 K": [735, 537, 341, 156]}}, "conductivity_over_relaxation_time_1e18_per_ohm_m_s": {"300 K": [0.019, 0.19, 1.8, 15], "600 K": [0.015, 0.15, 1.5, 12], "900 K": [0.011, 0.11, 1.1, 9.1]}, "conductivity_over_relaxation_time_by_axis_1e18_per_ohm_m_s": {"a": {"300 K": [0.018, 0.18, 1.7, 14], "600 K": [0.014, 0.14, 1.4, 11], "900 K": [0.01, 0.1, 1.0, 8.6]}, "c": {"300 K": [0.023, 0.23, 2.2, 17], "600 K": [0.018, 0.18, 1.7, 13], "900 K": [0.013, 0.13, 1.2, 10]}}, "fermi_level_below_the_valence_band_top_eV": {"300 K": [-0.1, -0.04, 0.04, 0.16], "600 K": [-0.27, -0.15, -0.03, 0.13], "900 K": [-0.48, -0.3, -0.12, 0.08]}, "conductivity_mass_in_electron_masses": {"300 K": [1.5, 1.5, 1.5, 1.9], "600 K": [1.8, 1.9, 1.9, 2.4], "900 K": [2.5, 2.5, 2.6, 3.1]}, "seebeck_mass_in_electron_masses": {"300 K": [1.7, 1.7, 1.9, 2.5], "600 K": [2.1, 2.2, 2.2, 2.3], "900 K": [2.3, 2.3, 2.3, 2.3]}, "highest_power_factor_over_relaxation_time_1e10_W_per_m_K2_s": {"300 K": 8.6, "600 K": 19, "900 K": 24}, "doping_at_that_power_factor_per_cm3": {"300 K": 5e+20, "600 K": 6e+20, "900 K": 8e+20}, "seebeck_coefficient_at_that_power_factor_microvolt_per_K": {"300 K": 102, "600 K": 159, "900 K": 180}, "gap_of_these_bands_eV": 2.33}, "ground_state": {"method": "r²SCAN+rVV10", "program": "dft", "energy_above_hull_meV_per_atom": 0, "magnetic_order": "none"}, "notes_on_the_results": {"notes": ["The bands are r²SCAN's, corrected by a fit to HSE06's own levels at 34 k-points. Near the edges the fit misses a point that is left out of it by about 4 meV, on average.", "The bands have a gap of 2.33 eV, against a gap of 1.73 eV in r²SCAN with spin–orbit coupling.", "Within 0.3 eV of their top, the valence bands have maxima at Γ (one valley), at Γ (one valley, 0.04 eV lower), at Γ (one valley, 0.13 eV lower) and at Γ (one valley, 0.23 eV lower)."]}, "run_times": {"this_property": ["r²SCAN single point, 2 runs (16 atoms): 18 s (3×3×3 k-mesh) and 34 s (108 k-points) on 4 vCPUs (AMD EPYC).", "r²SCAN single point with band energies (16 atoms, 3×3×3 k-mesh, bands at 27 k-points): 14 s on 16 vCPUs (AMD EPYC).", "r²SCAN single point with band energies (16 atoms, 3×3×3 k-mesh, bands at 3 k-points): 20 s on 4 vCPUs (AMD EPYC).", "r²SCAN+SOC single point with band energies, 3 runs (16 atoms, 3×3×3 k-mesh): from 20 s (bands at 6 k-points) to 72 s (bands at 38 k-points) on 16 vCPUs (AMD EPYC), summing to 1.9 min.", "Gaussian-process model of a hybrid's correction to the bands, 3 runs: 1 to 2 s each on 4 vCPUs (AMD EPYC), summing to 4 s.", "HSE06+SOC single point with band energies, 5 runs (16 atoms, 3×3×3 k-mesh, light settings): from 7.2 min to 12 min (both of those: bands at 6 k-points) on 16 vCPUs (AMD EPYC), summing to 46 min.", "BoltzTraP2, band interpolation and Boltzmann transport (16 atoms, 30 bands, 34 irreducible k-points): 5 s on 4 vCPUs (AMD EPYC).", "BoltzTraP2, band interpolation and search for valleys (16 atoms, 30 bands, 34 irreducible k-points): 2 s on 4 vCPUs (AMD EPYC).", "Together these used 13 vCPU-hours."]}}